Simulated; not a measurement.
{"defect": "a dangling bond on Ge, backed by three Ge", "passivant": "Cl", "place": "0.5 Å into the Ge from interface 2, the lower (001) face of Ge under Al₂O₃", "stack": "Al₂O₃ on Ge(001)", "series": ["one dangling bond's passivants (at H116, a dangling bond on Ge, backed by three Ge) in a stack of Al₂O₃ on Ge(001), by the passivant", "Cl on the dangling bonds in a stack of Al₂O₃ on Ge(001)"], "model": "The clean cell has 242 atoms and is 11.4 × 11.4 Å in the plane. It repeats 17 Å of Ge and 13 Å of amorphous Al₂O₃, with no vacuum. The cell is a periodic stack of 17 Å of Ge(001), at its own r²SCAN lattice in the plane, and 13 Å of amorphous Al₂O₃, of about 3.1 g/cm³. The channel's two faces have 25 Ge–O and 4 Ge–H bonds, and 2 Ge–Ge between their own atoms. The film has just enough oxygen to close every shell. The learned potentials NEP89 and PET-MAD melted the film and cooled it over about 140 ps, with restraints that kept the faces' chosen bonds, the layers and a small dipole, and kept it from crystallising. It was chosen from several such quenches for a clean gap and a weak field in the channel, in r²SCAN. r²SCAN made and undid 12 defects in it, to let it settle, and relaxed its atoms and its period. A real interface has many local structures, and this is only one model. ", "method": "Plane-wave PAW DFT in our DFT code, with waves that fade out about a cutoff of 510 eV and end at 561, the one k-point (¼, ¼, ¼) and 0.01 eV of Gaussian smearing. The meta-GGA r²SCAN and the screened hybrid HSE06 each relaxed all the atoms, at a fixed lattice. The learned potential PET-MAD, which knows no charge, relaxed 11 starts of the bare defect and 40 with the passivant, and proposed their forms. Rough neutral single points, and then the relaxed states' orbitals, suggested which charges could be stable with the Fermi level between about -1.6 and 2.5 eV on HSE06's scale below. No charge past ±4 was tried, nor past ±2 in a cell that differs from the clean one only by an O atom or an added H. r²SCAN relaxed the likeliest forms, and any that were built by rule, with the charge +1, 0 or −1 when bare and 0 with the passivant. In each charge that the passivated one held, it also relaxed any new form among the lowest two that another learned potential found from those forms and 32 or more distortions. For the passivated defect that search had two rounds, whose starts and forms are counted together, repeats included. The second had more and other distortions, and handed up to twice as many forms to r²SCAN. HSE06 relaxed the lowest of them, and further starts. Each charge's lowest state was then solved again with a free spin and a search for lower electronic states. A charge counts only if it stays at the defect, and its periodic images are removed by this study's own solution of Komsa and Pasquarello's model for layered dielectrics. The single points are only of the charges that HSE06 holds. So small a cell can't show a shallow level. A layer's band edges are calculated apart, in the same functional on a k-mesh, and lined up by the potential at its inner atoms. They are the bulk material's, and lack a thin layer's confinement, though a monolayer's are those of the lone sheet. A crystal's have r²SCAN's shift from spin–orbit coupling, which nothing else has, and a glass's lie in the tails of its bands. No energy has vibrations or temperature.", "known_errors": "Against 10 measured activation energies of H₂'s reaction with dangling bonds and of the H's loss, with zero-point terms, HSE06 was 0.35 eV off on average (16% of their size). That missed our marks, but beat predicting no change between like cases. The others' mean misses were: HISS 0.36 eV (17%), r²SCAN 0.39 eV (18%). At the Si and Ge of a channel, its barriers counted from H₂ in the gas were on average 0.33 eV too low (21%), and its energies to free an H atom 0.48 eV too high (18%). Some of the measured barriers count from H₂ dissolved in the oxide, which could move that first error by 0.1 eV (6%) either way. Those are all in Si, SiGe, SiC or SiO₂, and no other material's, passivant's or step's energy was checked. r²SCAN's anharmonic X–H stretches were on average 2.6% from 12 measured ones, some of them on free surfaces. That failed our check, as it did no better between like cases than predicting no change. Against 10 measured levels of dangling bonds at Si and SiC under SiO₂, HSE06 was 0.58 eV off on average (28% of the gap). That failed our check, as it did no better between like cases than predicting no change. On Si its +1/0 levels were on average 0.31 eV too low (28%), and its 0/−1 levels 0.13 eV too high (12%). On SiC those of a C adatom over a second-layer C, which may not be the measured centre, were 2.01 eV too high (62%). Against 46 measured levels of main-group defects in bulk crystals, placed in the middle of such stacks' channels, HSE06 gave a value for 43, and was 0.13 eV off on average (7% of the gap). That missed our marks, but beat predicting no change between like cases. Against 24 measured levels of transition metals placed likewise, HSE06 was 0.18 eV off on average (13% of the gap). That passed our check. Against 9 measured levels in insulators, which are less surely assigned, HSE06 gave a value for 7, and was 0.54 eV off on average (8% of the insulator's calculated gap), mostly too low. That missed our marks, but beat predicting no change between like cases. Against 36 measured valence offsets at insulators, HSE06 was 0.73 eV off on average (36% of their size), mostly too low. That missed our marks, but beat predicting no change between like cases. HSE06's isotropic hyperfine couplings were a median of 22% from 9 measured ones. That missed our marks, but beat predicting no change between like cases. This stack's HSE06 barrier for holes from Ge into amorphous Al₂O₃, as a mean over its interfaces, is 0.90 eV (28%) under one laboratory's measurement. A 4×4 k-mesh moved r²SCAN's formation energies of seven defects by up to 0.03 eV (about 1%) in a stack on Si that is 12 Å wide, and a Si vacancy's by 0.18 eV (about 5%) in one of 11 Å. The search for forms had one round unless the method says two, and it can miss a lower one, above all in a glass. After one round, a harder search put some charge over 0.1 eV lower in r²SCAN in 18 of 70 random defects, by 0.55 eV on average (19% of those formation energies) and up to 1.3. After two, a third round did so in 8 of 50 others, by 0.47 eV on average (23% of those formation energies) and up to 1.0. A state with fewer than two unpaired electrons had our DFT code's light search for lower electronic states, and its standard one lowered none of 180 such states. In 139 defects, VASP's r²SCAN levels on the same structures differed by 0.02 eV on average (0.8% of the first layer's HSE06 gap). In 73 cases drawn at random, a wider search from another seed found a passivated form over 0.1 eV lower in r²SCAN for 21, by up to 3.44 eV (74% of its binding energy). In 69 cases, VASP's r²SCAN binding energy on the same structures differed by 0.03 eV on average (0.5%).", "notes": ["The stack was built round an H atom at this site, so a larger passivant may have less room than one that was there as the insulator grew.", "In each charge the search preferred forms in which the passivant stays as a cap on that atom. One with other bonds can be lower.", "Bare: At a level outside the gap of Ge, one of the two charges would in time give its carrier to those bands. It stays at the defect here, since this thin cell's gap is wider or its own atoms hold it.", "With the passivant: No other charge was run, as no form had an orbital at the defect that could take one in that range. This cell can't show a shallow level.", "With the passivant: The defect may have further levels in its own layer's wider gap, since a charge whose orbital lies in the bands of Ge can't be kept on it here."], "conventions": "Edges, levels and orbitals count from each functional's own valence edge of Ge, where that layer comes nearest to the bare defect. A built-in field makes that edge vary with depth, which moves any energy that changes the charge. A binding energy is what it takes to remove the passivant, and a reaction energy is negative where passivation gives energy off. An energy at an edge or at mid-gap has the Fermi level there in Ge, and each defect in its lowest held charge. Atoms keep their numbers in the clean stack, added ones follow those, and z runs across the layers. Each near atom is at its periodic image nearest the defect, so a bond may cross the cell's edge. An IAO charge is an atom's charge in our DFT code's intrinsic atomic orbitals.", "band_edges_eV": {"HSE06": {"Ge": {"valence": 0.0, "conduction": 0.67}, "amorphous Al₂O₃": {"valence": -2.26, "conduction": 3.18}}, "HISS": {"Ge": {"valence": 0.0, "conduction": 0.93}, "amorphous Al₂O₃": {"valence": -2.7, "conduction": 3.81}}, "TASK": {"Ge": {"valence": 0.0, "conduction": 0.73}, "amorphous Al₂O₃": {"valence": -1.77, "conduction": 4.34}}, "r²SCAN": {"Ge": {"valence": 0.0, "conduction": 0.26}, "amorphous Al₂O₃": {"valence": -1.65, "conduction": 2.73}}, "G₀W₀ from HSE06, in the bulk crystal, on HSE06's scale, with no like correction to the defect's levels": {"known_error": "G₀W₀'s edges aren't shown to be better than the hybrids'.", "Ge": {"valence": -0.51, "conduction": 0.27}}}, "binding_energy_eV": {"against a free Cl atom": {"with both in charge 0": {"HSE06": 2.57, "HISS": 2.66, "r²SCAN": 2.74}, "at the valence edge": {"HSE06": 2.57, "HISS": 2.66, "r²SCAN": 2.61}, "at mid-gap": {"HSE06": 2.31, "HISS": 2.56, "r²SCAN": 2.48}, "at the conduction edge": {"HSE06": 1.98, "HISS": 2.1, "r²SCAN": 2.35}}}, "reaction_energy_at_mid-gap_eV": {"exchanging atoms with Cl₂ molecules": {"HSE06": -1.0, "HISS": -1.35, "r²SCAN": -1.19}, "from HCl, giving off 1/2 H₂": {"HSE06": -0.02, "HISS": -0.33, "r²SCAN": -0.22}}, "effect on the gap of Ge": {"bare, it has a deep level in the gap; with the passivant, it is neutral across the gap": ["HSE06", "HISS"], "bare, it has the charge −1 across the gap, as a fixed charge or an ionised acceptor; with the passivant, it is neutral across the gap": ["r²SCAN"]}, "lowest_held_charges_as_the_Fermi_level_rises_through_that_gap": {"bare": {"HSE06": ["0", "−1"], "HISS": ["0", "−1"], "TASK": ["0", "−1"], "r²SCAN": ["−1"]}, "passivated": {"HSE06": ["0"], "HISS": ["0"], "r²SCAN": ["0"]}}, "charge_transition_levels_eV": {"bare": {"+1/0": {"HSE06": -0.33, "HISS": -0.2, "TASK": -0.52}, "0/−1": {"HSE06": 0.07, "HISS": 0.36, "TASK": 0.08, "r²SCAN": -0.12}}, "passivated": "No deep level was found."}, "agreement_of_the_functionals": {"spread_of_the_binding_energy_at_mid-gap": "0.25 eV, or 11% of HSE06's binding energy", "all_give_the_reaction_with_the_elements_one_sign": true, "all_give_one_effect_on_the_gap": false}, "bare_at_mid-gap_in_HSE06": [{"charge": "−1", "net_spin_moment_mu_B": 0, "atoms": [{"atom": "Ge6", "bonds_angstrom": {"Ge9": 2.516, "Ge16": 2.516, "Ge3": 2.557}, "bond_angles_degrees": [87.8, 92.8, 95.9], "iao_charge": 0.04, "iao_charge_in_the_clean_stack": 0.11}], "largest_move_of_a_host_atom_angstrom": {"within 5 Å": 0.5, "beyond": 0.06}, "localised_orbitals": [{"eV": -0.29, "spin": "both", "filling": 1.0, "share_on_the_near_atoms": 0.65, "largest_shares": {"Ge6": 0.28, "Ge16": 0.11, "Ge9": 0.05, "Ge24": 0.05}}], "included_correction_for_periodic_images_eV": 0.03}], "passivated_in_HSE06": [{"charge": "0", "net_spin_moment_mu_B": 0, "atoms": [{"atom": "Cl243", "bonds_angstrom": {"Ge6": 2.156}, "iao_charge": -0.16}, {"atom": "Ge6", "bonds_angstrom": {"Cl243": 2.156, "Ge16": 2.41, "Ge9": 2.447, "Ge3": 2.461}, "bond_angles_degrees": [90.2, 103.4, 105.0, 110.2, 114.7, 132.2], "iao_charge": 0.28, "iao_charge_in_the_clean_stack": 0.11}], "new_bonds_angstrom": {"Ge6–Cl243": 2.16}, "largest_move_of_a_host_atom_angstrom": {"within 5 Å": 0.27, "beyond": 0.1}, "included_correction_for_periodic_images_eV": 0.0, "near_atoms_angstrom": {"Cl243": [-0.56, 0.18, -0.9], "Ge6": [0.56, -0.18, 0.9], "Ge16": [-1.25, 0.73, 2.21], "Ge3": [2.43, 1.42, 0.82], "O137": [2.08, -0.63, -2.0], "Ge9": [1.58, -2.2, 1.83], "O113": [2.8, 1.65, -0.87], "O219": [-0.6, -1.74, -2.91], "O115": [-1.43, -3.11, -0.46], "Ge7": [-2.59, 2.25, 0.78], "Al197": [1.22, -1.88, -2.93], "Al158": [2.42, 1.14, -2.57], "O117": [-3.11, 1.87, -0.93], "O139": [-0.35, 3.24, -2.23], "O230": [0.97, 1.29, -3.73], "Al148": [-2.07, 2.99, -1.92], "Ge24": [0.13, 2.12, 3.65], "O138": [-2.01, 1.95, -3.45], "Ge17": [3.03, -0.87, 3.39]}}], "run_times": ["r²SCAN relaxation in our DFT code, 10 runs (241 to 242 atoms): 102 to 469 s each on 16 vCPUs (AMD EPYC, Intel Xeon).", "search of the defect's forms with the learned potential PET-MAD, 3 runs (241 to 242 atoms): 154 to 244 s each on 16 vCPUs (AMD EPYC, Intel Xeon).", "r²SCAN single point with a search for lower states in our DFT code, 4 runs (241 to 242 atoms): 150 to 402 s each on 16 vCPUs (AMD EPYC, Intel Xeon).", "r²SCAN rough single points on the proposed forms in our DFT code, 2 runs (241 to 242 atoms): 62 to 99 s each on 16 vCPUs (AMD EPYC).", "HSE06 relaxation in our DFT code (242 atoms): 231 s on 32 vCPUs (AMD EPYC).", "HSE06 single point with a search for lower states in our DFT code, 2 runs (242 atoms): 51 to 52 s each on one H100.", "HSE06 relaxation in our DFT code, 3 runs (241 atoms): 23 to 28 s each on one H200.", "HSE06 single point with a search for lower states in our DFT code, 3 runs (241 atoms): 43 to 48 s each on one H200.", "HISS single point with a search for lower states in our DFT code, 4 runs (241 to 242 atoms): 58 to 83 s each on one H200.", "TASK single point with a search for lower states in our DFT code, 4 runs (241 to 242 atoms): 160 to 453 s each on 16 vCPUs (AMD EPYC, Intel Xeon).", "relaxations with a learned potential, and not DFT, 2 runs (242 atoms): 6 to 10 s each on one shared H100.", "r²SCAN relaxation in our DFT code (242 atoms): 22 s on one H100.", "HSE06 relaxation in our DFT code (242 atoms): 19 s on one H100.", "HISS single point with a search for lower states in our DFT code (242 atoms): 61 s on one H100."]}